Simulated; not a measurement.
{"formula": "Y6ZnAl", "space_group": "I4/mmm", "property": "plasma frequency and Fermi velocity", "method": {"name": "r²SCAN", "program": "The DFT code and BoltzTraP2 26.3.1", "known_error": "In our tests on 28 metals, its plasma frequencies missed the measured ones by 13% in the median and were mostly too high, most of all in the magnets Fe and FeSn, at 1.7 and 2.6 times the measured."}, "notes": ["BoltzTraP2 interpolated the bands from 220 irreducible k-points. The sums over the Fermi surface are at 300 K, without spin–orbit coupling, averaged over magnetic domains. The plasma frequency is Drude's, unscreened. All electrons are taken to have one mean free path λ, which isn't calculated. Correlations that make electrons heavier are left out.", "These are the figures of the magnetic order that is given, and can change much with that order.", "The remaining notes are on the crystal's structure and ground state.", "r²SCAN can give a metal moments that are too large, or that the real one lacks, and can choose the wrong order."], "caution": "The crystal's structure or ground state is in some doubt; see the notes after the results.", "structure": {"cell": {"a": 5.118, "c": 17.461}, "sites": [["Y", "4e", 0, 0, 0.2538], ["Y", "8g", 0, 0.5, 0.1022], ["Zn", "2a", 0, 0, 0], ["Al", "2b", 0, 0, 0.5]], "relaxed_in": "r²SCAN", "starting_structure": "a calculated one from the Alexandria database"}, "values": {"plasma_frequency_eV": 1.83, "rms_fermi_velocity_1e5_m_per_s": 2.27, "resistivity_times_mean_free_path_1e-16_ohm_m2": 36.2, "lowest_plasma_frequency_eV": 1.12, "highest_plasma_frequency_eV": 2.1, "resistivity_times_mean_free_path_along_best_axis_1e-16_ohm_m2": 28.0, "resistivity_times_mean_free_path_along_worst_axis_1e-16_ohm_m2": 87.8}, "ground_state": {"method": "r²SCAN", "program": "dft", "energy_above_hull_meV_per_atom": 43, "magnetic_order": "antiferromagnetic"}, "notes_on_the_results": {"notes": ["The plasma frequency is 2.10 eV in the ab plane and 1.12 along c, with a root mean square of 1.83. On their own k-mesh, these sums have 0.72 states per eV and atom at the Fermi level.", "The resistivity times λ is 28.0 × 10⁻¹⁶ Ω m² in the ab plane and 87.8 along c, with a harmonic mean of 36.2.", "The remaining notes are on the crystal's structure and ground state.", "In its magnetic order, a distortion strains the crystal by up to 0.3%, which is averaged out in the structure that is given."]}, "run_times": {"this_property": ["r²SCAN single point with band energies, 5 runs (16 atoms, 288 k-points, spin-polarised): from 87 s (bands at 37 k-points) to 3.9 min (bands at 320 k-points) on 16 vCPUs (Intel Xeon), summing to 13 min.", "BoltzTraP2, band interpolation and Boltzmann transport, 3 runs (16 atoms, 18 bands): from 3 s (37 irreducible k-points) to 3 s (220 irreducible k-points) on 4 vCPUs (Intel Xeon), summing to 9 s.", "Together these used 3.5 vCPU-hours."]}}